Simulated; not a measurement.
{"formula": "ScZr2", "space_group": "C2/c", "property": "orbital make-up of the electronic states", "method": {"name": "r²SCAN, with Löwdin's projections of the states", "program": "our DFT code", "known_error": "In our tests on 61 crystals, our DFT code and VASP agreed within 0.05 eV on a centre and 1 point on a share nine times in ten, but another choice of orbitals often changes a share by 10 to 60% of itself, and typically moves a centre by 0.1 eV, or by 0.3 for an early metal's d and 0.7 for a metal's p."}, "notes": ["Our DFT code projects the states on free atoms' orbitals, made orthogonal by Löwdin's method, and our own script averages over energy, so counts and shares are approximate.", "A shell's centre is the mean energy of the middle 80% of its filled states, over all its element's atoms, and its marks are the means around their 10% and 90% points. Its count includes its share of the bonds, so a formally empty shell has one too.", "Energies are from the Fermi level, and states are counted down to −17 eV. A shell may have gaps between its marks, so its centre is a mean and needn't be a level. Weight in a distant band can pull a mark far out, and the centre too.", "Densities of states are of both spins, and are converged to about 5%, except beside narrow peaks and in dips. Those at the Fermi level are averaged over about 0.1 eV, so beside a steep edge they take in its tail.", "The rest of the states lies in shells that aren't named, such as most elements' outer s, or in no orbital, as between the atoms. Most metals' empty p shells aren't projected on, so their neighbours' counts and shares take in part of that weight.", "The d shell of Sc is wide enough to take in part of the neighbours' states, so its weight in the filled states and at the Fermi level can be too high."], "values": {"filled_shells": {"Sc 3d": {"electrons_per_atom": 1.8, "centre_eV": -1.1, "lower_mark_eV": -2.3, "upper_mark_eV": -0.2}, "Zr 4d": {"electrons_per_atom": 3.2, "centre_eV": -1.23, "lower_mark_eV": -2.4, "upper_mark_eV": -0.3}}, "states_at_the_fermi_level_per_eV_per_atom": 0.93, "mean_states_per_eV_per_atom_in_ranges_from_the_fermi_level": {"−1.5 to 0 eV": 1.27, "−0.3 to 0 eV": 1.2, "0 to 0.3 eV": 0.79, "0 to 1.5 eV": 1.39}, "shares_at_the_fermi_level_percent": {"Zr 4d": 58, "Sc 3d": 31, "the rest": 12}, "states_at_the_fermi_level_per_eV_per_atom_of_its_element": {"Sc 3d": 0.85, "Zr 4d": 0.81}}, "structure": {"cell": {"a": 9.8, "b": 5.67, "c": 6.056, "beta": 122.29}, "sites": [["Sc", "4e", 0, 0.0886, 0.25], ["Zr", "8f", 0.1656, 0.4204, 0.7562]], "relaxed_in": "r²SCAN", "starting_structure": "a calculated one from the Alexandria database"}, "ground_state": {"method": "r²SCAN", "program": "our DFT code", "energy_above_hull_meV_per_atom": 9, "magnetic_order": "none"}, "notes_on_the_results": {"notes": ["Within 1.5 eV of the Fermi level the density of states, per eV and atom and averaged over about 0.1 eV, is highest (2.01) at +1.35 eV. Within 1.5 eV of the Fermi level it is lowest (0.69) at +0.25 eV."]}, "run_times": {"this_property": ["Our DFT code, r²SCAN single point with density of states (6 atoms, 448 k-points, 2,548-point k-mesh for the density of states): 29 s on 16 vCPUs (AMD EPYC)."]}}